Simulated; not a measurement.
{"formula": "TbS2", "space_group": "P2_1/c", "property": "elastic stiffness", "method": {"name": "r²SCAN, from the stresses under strains of about 1% with the atoms relaxed, at 0 K", "program": "our DFT code", "known_error": "In our tests of r²SCAN on semiconductors and insulators without moments, the bulk modulus was typically 6% from the measured one (167 crystals), and the shear modulus 4%, mostly too high (57)."}, "notes": ["The constants are the independent ones, in Voigt's notation, with x along a and y in the plane of a and b.", "The first three moduli are a polycrystal's, as Hill's means of Reuss's and Voigt's bounds, and they give the sound speeds and the Debye temperature. The hydrostatic bulk modulus is a single crystal's, in the limit of zero pressure. The minimum conductivity is Cahill's estimate of what vibrations alone would carry in the same solid fully disordered, at high temperature, and isn't the crystal's.", "An elastically stable crystal can still have unstable vibrations.", "With 4f held in the core, any softening from those electrons' order or their response to a strain is left out. In our tests on 19 such crystals of trivalent lanthanides, eight of them elements, the bulk modulus was typically 4% from the measured one.", "The remaining notes are on the crystal's structure and ground state.", "Tb is calculated as trivalent, with its 4f electrons held in the core, so their moment and levels are left out. Its PAW file is pslibrary's, regenerated with an added f projector that was set by agreement with VASP."], "values": {"bulk_modulus_GPa": 87.3, "shear_modulus_GPa": 48.9, "young_modulus_GPa": 124, "poisson_ratio": 0.26, "elastically_stable": true, "elastic_constants_GPa": {"C11": 180, "C12": 60.0, "C13": 46.6, "C22": 142, "C23": 55.6, "C33": 145, "C44": 65.6, "C55": 39.8, "C66": 43.3, "C15": -0.1, "C25": 3.8, "C35": 8.0, "C46": 2.4}, "density_g_per_cm3": 6.08, "hydrostatic_bulk_modulus_GPa": 86.6, "bulk_modulus_bounds_GPa": [86.6, 87.9], "shear_modulus_bounds_GPa": [47.8, 50.0], "universal_anisotropy_index": 0.25, "bulk_over_shear_modulus": 1.78, "young_moduli_along_x_y_z_GPa": [150, 110, 118], "linear_compressibilities_along_x_y_z_per_TPa": [3.06, 4.04, 4.45], "longitudinal_sound_speed_km_per_s": 5.01, "transverse_sound_speed_km_per_s": 2.84, "mean_sound_speed_km_per_s": 3.15, "debye_temperature_K": 344, "minimum_lattice_thermal_conductivity_W_per_m_K": 0.8}, "structure": {"cell": {"a": 7.911, "b": 3.918, "c": 7.863, "beta": 90.13}, "sites": [["Tb", "4e", 0.2249, 0.2116, 0.3709], ["S", "4e", 0.1315, 0.7385, 0.1256], ["S", "4e", 0.4967, 0.6604, 0.3897]], "relaxed_in": "r²SCAN", "starting_structure": "a calculated one from the Materials Project"}, "ground_state": {"method": "r²SCAN", "program": "our DFT code", "energy_above_hull_meV_per_atom": 0, "magnetic_order_without_4f_moments": "none"}, "notes_on_the_results": {"notes": ["The remaining notes are on the crystal's structure and ground state.", "At its size, the gap in r²SCAN is typically 20 to 40% too narrow, by our tests, and can be under half the real one."]}, "run_times": {"this_property": ["Our DFT code, r²SCAN relaxation in a fixed cell for the elastic constants, 8 runs (12 atoms, 216 k-points): from 21 s (5 steps) to 47 s (6 steps) on 16 vCPUs (AMD EPYC), summing to 4.3 min."]}}